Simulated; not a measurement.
{"formula": "Li4PbGeO6", "space_group": "C2", "property": "effective masses", "method": {"name": "r²SCAN without spin–orbit coupling or phonons, as the bare bands' conductivity masses, averaged over each edge's carriers at 300 K", "program": "The DFT code and BoltzTraP2 26.3.1", "known_error": "In our tests against HSE06 with spin–orbit coupling, r²SCAN's mean masses were 8% off for the electrons of 12 semiconductors and 13% off for the holes of nine, which were mostly too light."}, "notes": ["A carrier's mass is the harmonic mean over directions.", "The distance to the next band is the least at one k-point, among the states within 0.1 eV of the edge.", "Coordinates of k are in the reciprocal axes of the conventional cell.", "The remaining notes are on the crystal's structure and ground state.", "The gap in r²SCAN is typically 20 to 30% too narrow, by our tests."], "structure": {"cell": {"a": 5.214, "b": 9.195, "c": 5.137, "beta": 108.38}, "sites": [["Li", "2a", 0, 0, 0], ["Li", "2a", 0, 0.2935, 0], ["Li", "2a", 0, 0.6214, 0], ["Li", "2b", 0, 0.4724, 0.5], ["Pb", "2b", 0, 0.8069, 0.5], ["Ge", "2b", 0, 0.1384, 0.5], ["O", "4c", 0.228, 0.1393, 0.2725], ["O", "4c", 0.2191, 0.9893, 0.7319], ["O", "4c", 0.2225, 0.2836, 0.7317]], "relaxed_in": "r²SCAN", "starting_structure": "a calculated one from the Open Quantum Materials Database"}, "values": {"electron_mass_mₑ": 0.57, "electron_masses_by_direction_mₑ": {"along b": 0.47, "at 8° from a": 0.53, "at 8° from the normal to the ab plane": 0.8}, "electron_density_of_states_mass_mₑ": 0.56, "effective_density_of_conduction_states_at_300_K_per_cm3": 1.1e+19, "conduction_bottom_at": "Γ", "distance_to_the_next_conduction_band_eV": 3.36, "hole_mass_mₑ": 2.1, "hole_masses_by_direction_mₑ": {"at 8° from c": 1.7, "along b": 1.9, "at 8° from the normal to the bc plane": 3.8}, "hole_density_of_states_mass_mₑ": 3.8, "effective_density_of_valence_states_at_300_K_per_cm3": 1.9e+20, "valence_top_at": "near k = (0.45, 0, −0.6)", "distance_to_the_next_valence_band_eV": 0.03}, "ground_state": {"method": "r²SCAN", "program": "dft", "energy_above_hull_meV_per_atom": 24, "magnetic_order": "none"}, "run_times": {"this_property": ["r²SCAN single point with band energies, 5 runs (12 atoms, 80 k-points): from 8 s to 17 s (both of those: bands at 320 k-points) on 16 vCPUs (Intel Xeon), summing to 59 s.", "r²SCAN single point with band energies (12 atoms, 80 k-points, bands at 1 k-point): 10 s on 4 vCPUs (Intel Xeon).", "BoltzTraP2, band interpolation and Boltzmann transport (12 atoms, 4 bands, 654 irreducible k-points): 12 s on 4 vCPUs (Intel Xeon).", "Together these used 17 vCPU-minutes."]}}